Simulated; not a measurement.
{"formula": "Ca2Ru2O7", "space_group": "Ima2", "property": "dielectric response", "method": {"name": "r²SCAN finite displacements for the vibrations and the Born charges, by forces and Berry phases, and HSE06 perturbation theory for the electronic permittivity, at 0 K, in its magnetic order", "program": "dft", "known_error": "In our tests of this method on magnetic insulators in which HSE06 gave a value, most of them with a U, the electronic permittivity was typically 5% from the measured one (12 crystals, whose mean errors reached 10%), and the static one typically 7% (15, many measured at room temperature, whose mean errors reached 21%), but no tested crystal had a moment on a 4d or 5d metal."}, "notes": ["Perturbation theory here doesn't take r²SCAN with spin, so the electronic permittivity is HSE06's, on the same structure.", "The indices and the reflectance, at normal incidence, hold well below the gap and above the vibrations, and the polarisability is by Clausius and Mossotti's relation. A single permittivity is a mean over directions, and the single index and the reflectance follow from the mean electronic permittivity. The principal indices are listed lowest first, and the birefringence is their spread.", "Tensors have x along a and y in the plane of a and b, and a Born tensor is that of the atom at its site's listed position, with a row for each direction of the field. An element's sites are numbered in the structure's order.", "The listed frequencies are harmonic, at Γ and transverse, with each degenerate set given once. Stability away from Γ wasn't calculated.", "The static permittivity is for a cell that keeps its shape, so it leaves out any part from a piezoelectric strain.", "The remaining notes are on the crystal's structure and ground state.", "r²SCAN can choose the wrong magnetic order, or give one to a crystal that really has none."], "caution": "Some of these results are doubtful; see the notes after them.", "structure": {"cell": {"a": 10.087, "b": 7.385, "c": 7.158}, "sites": [["Ca", "4a", 0, 0, 0], ["Ca", "4b", 0.25, 0.2316, 0.2523], ["Ru", "4a", 0, 0, 0.5037], ["Ru", "4b", 0.25, 0.7497, 0.7536], ["O", "4b", 0.25, 0.6631, 0.5013], ["O", "8c", 0.0949, 0.229, 0.5], ["O", "8c", 0.1173, 0.57, 0.2031], ["O", "8c", 0.1186, 0.5609, 0.7931]], "relaxed_in": "r²SCAN", "starting_structure": "a guess, made by putting other elements into another crystal's structure, and relaxing or resizing it with learned potentials"}, "values": {"static_permittivity": 36.6, "electronic_permittivity": 7.44, "ionic_permittivity": 29.1, "refractive_index": 2.73, "principal_refractive_indices": [2.587, 2.778, 2.814], "birefringence": 0.228, "reflectance_below_the_gap": 0.215, "electronic_polarisability_Å3_per_formula_unit": 21.7, "static_permittivity_tensor": [[34.8, 0, 0], [0, 47.4, 0], [0, 0, 27.6]], "electronic_permittivity_tensor": [[7.72, 0, 0], [0, 6.69, 0], [0, 0, 7.92]], "born_charges_e": [{"site": "Ca1", "mean": 2.7, "tensor": [[2.02, -0.41, 0], [0.3, 3.48, 0], [0, 0, 2.61]]}, {"site": "Ca2", "mean": 2.62, "tensor": [[2.81, 0, 0], [0, 2.64, -1.51], [0, -0.36, 2.4]]}, {"site": "Ru1", "mean": 7.26, "tensor": [[8.45, -0.26, 0], [-2.3, 5.86, 0], [0, 0, 7.47]]}, {"site": "Ru2", "mean": 8.69, "tensor": [[8.27, 0, 0], [0, 8.09, -0.52], [0, -1.4, 9.71]]}, {"site": "O1", "mean": -3.48, "tensor": [[-1.25, 0, 0], [0, -1.66, -0.3], [0, 0.17, -7.52]]}, {"site": "O2", "mean": -2.58, "tensor": [[-2.39, -0.82, 0.08], [-0.74, -3.71, -0.15], [0.14, 0.12, -1.64]]}, {"site": "O3", "mean": -3.06, "tensor": [[-3.88, -2.31, -1.82], [-1.77, -2.65, -1.08], [-1.4, -0.95, -2.64]]}, {"site": "O4", "mean": -3.26, "tensor": [[-3.88, -1.99, 1.52], [-2.09, -2.85, 1.06], [1.73, 1.29, -3.05]]}], "infrared_active_frequencies_cm-1": [74, 83, 98, 108, 126, 138, 143, 145, 160, 165, 187, 188, 214, 223, 224, 253, 258, 262, 280, 289, 303, 306, 315, 319, 320, 352, 356, 360, 373, 377, 387, 417, 428, 431, 447, 458, 460, 463, 499, 530, 539, 553, 555, 620, 641, 670, 673, 782, 820], "permittivity_that_each_adds": [0.23, 0.0, 1.74, 7.57, 0.01, 1.75, 0.08, 0.01, 0.0, 0.13, 0.41, 0.14, 0.55, 0.0, 0.28, 0.31, 3.45, 0.0, 0.0, 0.03, 2.39, 0.07, 0.0, 0.3, 0.0, 0.06, 0.03, 0.42, 0.82, 0.59, 0.81, 0.34, 0.15, 0.58, 0.39, 0.53, 0.22, 0.44, 0.47, 1.23, 0.91, 0.01, 1.5, 0.0, 0.17, 0.02, 0.02, 0.0, 0.0], "other_optical_frequencies_cm-1": [125, 129, 155, 184, 203, 252, 316, 327, 376, 422, 467, 572, 597, 756], "highest_polar_longitudinal_frequency_cm-1": 820}, "ground_state": {"method": "r²SCAN", "program": "dft", "energy_above_hull_meV_per_atom": 0, "magnetic_order": "antiferromagnetic"}, "notes_on_the_results": {"notes": ["Of the 29.1 that the ions add to the mean permittivity, 7.57 comes from the vibration at 108 cm⁻¹ (kinetic energy 71% Ca and 27% O), 3.45 from that at 258 cm⁻¹ (44% O, 29% Ru and 28% Ca) and 2.39 from that at 303 cm⁻¹ (76% O, 13% Ca and 10% Ru). The lowest vibration that adds 0.1 or more is at 74 cm⁻¹ (94% Ca), and adds 0.23. The polar vibrations' mean frequency, weighted by what each adds and taken over inverse squares, is 160 cm⁻¹.", "The lowest optical vibration's kinetic energy is 94% Ca, and the highest one's 100% O.", "Where the gap without exact exchange is narrow or closed, as it is here, HSE06's electronic permittivity can be far off.", "Whether it has a gap depends on its magnetic state, since it is a metal in at least one other that was tried.", "For comparison, the crystal was relaxed again and calculated wholly in PBEsol, with a U of 3.5 eV on Ru. Its volume there is 0.9% smaller. Its gap on the k-mesh is then 0.66 eV. That gives a mean electronic permittivity of 10.28 and a static one of 35.7, with the lowest vibration at 71 cm⁻¹. That relaxation, and any run in PBEsol with phonons or Berry phases, count in this record's times, but not in its values.", "The remaining notes are on the crystal's structure and ground state.", "The crystal's relaxation began in space group Imma with 22 atoms in the primitive cell, and didn't keep that symmetry.", "Without a U, the gap in r²SCAN of a compound with moments on an open d shell can be several times too narrow.", "The ground state leaves out spin–orbit coupling, which is strong on Ru, and can change or remove the moments, and with them the order and any gap."]}, "run_times": {"this_property": ["r²SCAN finite-difference Γ-point phonons with their ground state (44 atoms, 72 k-points, spin-polarised): 2.6 h on 16 vCPUs (AMD EPYC).", "r²SCAN single point with Berry-phase polarisation, 37 runs (44 atoms, 120 k-points, spin-polarised): 7.5 to 22 min each on 16 vCPUs (AMD EPYC), summing to 7.2 h.", "HSE06 single point (44 atoms, 3×3×3 k-mesh, spin-polarised): 2.6 min on 16 vCPUs (AMD EPYC).", "HSE06 DFPT permittivity and Born charges with their ground state (44 atoms, 3×3×3 k-mesh, further k-points of its own for the field's response, spin-polarised): 27 min on 32 vCPUs (AMD EPYC).", "PBEsol+U single point (44 atoms, 24 k-points, spin-polarised): 49 s on 4 vCPUs (AMD EPYC).", "PBEsol+U single point, 2 runs (44 atoms, spin-polarised): 57 s (72 k-points) and 94 s (128 k-points) on 16 vCPUs (AMD EPYC).", "PBEsol+U relaxation (44 atoms, 36 k-points, spin-polarised, 6 steps): 86 s on 16 vCPUs (AMD EPYC).", "PBEsol+U single point with band energies, 3 runs (44 atoms, 72 k-points, spin-polarised): from 76 s (bands at 6 k-points) to 2.9 min (bands at 72 k-points) on 16 vCPUs (AMD EPYC), summing to 5.6 min.", "PBEsol+U DFPT Γ-point phonons, permittivity and Born charges with their ground state (44 atoms, 72 k-points, 288-point k-mesh for the field's response in a reduced basis, spin-polarised): 3.1 h on 32 vCPUs (Intel Xeon).", "Together these used 274 vCPU-hours."]}}